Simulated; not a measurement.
{"formula": "Cu4SiP8", "space_group": "I4_1/a", "property": "elastic stiffness", "method": {"name": "r²SCAN, from the stresses under strains of about 1% with the atoms relaxed, at 0 K", "program": "dft", "known_error": "In our tests of r²SCAN on semiconductors and insulators without moments, the bulk modulus was typically 6% from the measured one (167 crystals), and the shear modulus 4%, mostly too high (57)."}, "notes": ["The constants are the independent ones, in Voigt's notation, with x along a and y in the plane of a and b.", "The first three moduli are a polycrystal's, as Hill's means of Reuss's and Voigt's bounds, and they give the sound speeds and the Debye temperature. The hydrostatic bulk modulus is a single crystal's, in the limit of zero pressure. The minimum conductivity is Cahill's estimate of what vibrations alone would carry in the same solid fully disordered, at high temperature, and isn't the crystal's.", "An elastically stable crystal can still have unstable vibrations.", "The remaining notes are on the crystal's structure and ground state.", "The gap in r²SCAN is typically 20 to 30% too narrow, by our tests."], "values": {"bulk_modulus_GPa": 96.9, "shear_modulus_GPa": 60.6, "young_modulus_GPa": 150, "poisson_ratio": 0.24, "elastically_stable": true, "elastic_constants_GPa": {"C11": 142, "C12": 60.6, "C13": 72.5, "C33": 187, "C44": 77.6, "C66": 71.3, "C16": -5.4}, "density_g_per_cm3": 4.16, "hydrostatic_bulk_modulus_GPa": 95.6, "bulk_modulus_bounds_GPa": [95.6, 98.1], "shear_modulus_bounds_GPa": [58.1, 63.1], "universal_anisotropy_index": 0.46, "bulk_over_shear_modulus": 1.6, "young_moduli_along_x_y_z_GPa": [104, 104, 135], "linear_compressibilities_along_x_y_z_per_TPa": [4.18, 4.18, 2.11], "longitudinal_sound_speed_km_per_s": 6.53, "transverse_sound_speed_km_per_s": 3.81, "mean_sound_speed_km_per_s": 4.23, "debye_temperature_K": 497, "minimum_lattice_thermal_conductivity_W_per_m_K": 1.2}, "structure": {"origin_choice": 2, "cell": {"a": 12.182, "c": 5.7}, "sites": [["Cu", "16f", 0.0121, 0.0481, 0.6893], ["Si", "4a", 0, 0.25, 0.125], ["P", "16f", 0.0886, 0.1356, 0.3715], ["P", "16f", 0.1536, 0.4776, 0.1041]], "relaxed_in": "r²SCAN", "starting_structure": "a calculated one from the Materials Project"}, "ground_state": {"method": "r²SCAN", "program": "dft", "energy_above_hull_meV_per_atom": 8, "magnetic_order": "none"}, "run_times": {"this_property": ["r²SCAN relaxation in a fixed cell for the elastic constants, 5 runs (26 atoms, 45 k-points): from 11 s (2 steps) to 41 s (6 steps) on 16 vCPUs (AMD EPYC), summing to 2.0 min."]}}